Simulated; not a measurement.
{"formula": "Sc4Co2NiGa", "space_group": "R-3m", "property": "Bader charges", "method": {"name": "r²SCAN, with Bader's analysis of the density", "program": "our DFT code", "known_error": "In our tests on over 100 crystals, our DFT code's and VASP's mean charges of an element differed by 0.01 e in the median, and by about 0.3 e at most, in perchlorates, where our DFT code's match a calculation with all the electrons."}, "notes": ["A Bader charge is not an oxidation state: in a salt it's usually smaller, and in an alloy it also counts how the atoms share the space.", "Our own script averages the atoms' charges, and gives any maximum of the density on a bond between two like atoms of a non-metal or metalloid to those atoms.", "Electrons between the atoms, as in an electride, count as an atom's unless the density has a maximum there.", "The remaining notes are on the crystal's structure and ground state.", "r²SCAN puts the magnetic metals Cr, Fe and Co too low in energy beside many of their compounds, so one that has been made can seem unstable, most of all where that element is among its competing phases.", "r²SCAN can give a metal moments that are too large, or that the real one lacks, and can choose the wrong order."], "structure": {"cell": {"a": 4.537, "c": 22.268}, "sites": [["Sc", "6c", 0, 0, 0.1215], ["Sc", "6c", 0, 0, 0.3723], ["Co", "6c", 0, 0, 0.2485], ["Ni", "3a", 0, 0, 0], ["Ga", "3b", 0, 0, 0.5]], "relaxed_in": "r²SCAN", "starting_structure": "a calculated one from the Alexandria database"}, "values": {"mean_charges_e": {"Sc": 1.46, "Co": -1.34, "Ni": -1.64, "Ga": -1.51}, "mean_basin_volumes_Å3": {"Sc": 11.1, "Co": 21.2, "Ni": 21.8, "Ga": 23.6}}, "ground_state": {"method": "r²SCAN", "program": "our DFT code", "energy_above_hull_meV_per_atom": 18, "magnetic_order": "ferromagnetic"}, "run_times": {"this_property": ["Our DFT code, r²SCAN single point with Bader charges (8 atoms, 864 k-points, spin-polarised): 45 s on 16 vCPUs (AMD EPYC)."]}}